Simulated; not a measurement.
{"formula": "Bi4Ge3O12", "space_group": "I-43d", "property": "the elastic constants, and the bulk, shear and Young's moduli", "method": {"name": "small strains, starting from the crystal as relaxed in LAK", "program": "VASP 6.6.1", "run_in": "LAK", "as_run": ["VASP strained the relaxed crystal, in LAK."], "in_general": "The cell is strained slightly along each independent direction, its atoms are relaxed, and the elastic constants are read from the stresses, in the ground state's own method and magnetic order. The moduli are Hill's means for a dense polycrystal at 0 K. They say how a perfect crystal gives at first, and nothing of when it yields or breaks. Our DFT code, VASP or ABINIT gives the forces and stresses, and our own scripts fit the constants to them. Outside our DFT code they also relax the atoms, and they correct VASP's stress for its cutoff."}, "notes": ["VASP strained the relaxed crystal, in LAK."], "values": {"bulk_modulus_in_GPa": 60, "shear_modulus_in_GPa": 43, "Young's_modulus_in_GPa": 104}, "structure": {"cell": {"a": 10.678}, "sites": [["Bi", "16c", 0.0875, 0.0875, 0.0875], ["Ge", "12a", 0.375, 0, 0.25], ["O", "48e", 0.0386, 0.1231, 0.681]], "relaxed_in": "LAK", "starting_structure": "a measured one from the Crystallography Open Database"}, "notes_on_the_results": {"notes": ["Elastic constants in GPa (atoms relaxed under strains of about 1%): C₁₁ = 122, C₁₂ = 29.5, C₄₄ = 40.7.", "A polycrystal, by Hill's mean: bulk modulus 60.3 GPa, shear modulus 42.8 GPa, Young's modulus 104 GPa, Poisson's ratio 0.21."]}, "run_times": {"this_calculation": ["The learned potential PET-OMat, finite-difference Hessian to precondition DFT's relaxation, 3 runs (38 atoms): 10 to 14 s each on 4 vCPUs (AMD EPYC), summing to 38 s.", "VASP, LAK relaxation in a fixed cell for the elastic constants, 3 runs (38 atoms, 32 k-points): from 16 min (3 steps) to 40 min (7 steps) on 16 vCPUs, summing to 96 min.", "Together these used 26 vCPU-hours."]}}